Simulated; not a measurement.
{"formula": "Cu2MnSnSe3S", "space_group": "Cm", "property": "Bader charges", "method": {"name": "r²SCAN, with Bader's analysis of the density", "program": "our DFT code", "known_error": "In our tests on over 100 crystals, our DFT code's and VASP's mean charges of an element differed by 0.01 e in the median, and by about 0.3 e at most, in perchlorates, where our DFT code's match a calculation with all the electrons."}, "notes": ["A Bader charge is not an oxidation state: in a salt it's usually smaller, and in an alloy it also counts how the atoms share the space.", "Our own script averages the atoms' charges, and gives any maximum of the density on a bond between two like atoms of a non-metal or metalloid to those atoms.", "The values leave out spin–orbit coupling.", "The remaining notes are on the crystal's structure and ground state.", "r²SCAN can choose the wrong magnetic order, or give one to a crystal that really has none."], "caution": "The crystal's structure or ground state is in some doubt; see the notes after the results.", "structure": {"cell": {"a": 8.043, "b": 8.057, "c": 6.906, "beta": 125.44}, "sites": [["Cu", "4b", 0, 0.2359, 0], ["Mn", "2a", 0.4776, 0, 0.4737], ["Sn", "2a", 0.9967, 0, 0.4867], ["Se", "2a", 0.604, 0, 0.211], ["Se", "4b", 0.1295, 0.2557, 0.7594], ["S", "2a", 0.1092, 0, 0.2205]], "relaxed_in": "r²SCAN", "starting_structure": "a calculated one from the Open Quantum Materials Database"}, "values": {"mean_charges_e": {"Cu": 0.46, "Mn": 1.13, "Sn": 1.29, "Se": -0.79, "S": -0.95}, "mean_basin_volumes_Å3": {"Cu": 15.0, "Mn": 15.1, "Sn": 21.1, "Se": 30.0, "S": 26.1}}, "ground_state": {"method": "r²SCAN", "program": "our DFT code", "energy_above_hull_meV_per_atom": 30, "magnetic_order": "antiferromagnetic"}, "notes_on_the_results": {"notes": ["The remaining notes are on the crystal's structure and ground state.", "Calculated moments can open a gap as narrow as this crystal's in one that is really a metal, as r²SCAN's do in TaSe₂, though a real gap may also be wider."]}, "run_times": {"this_property": ["Our DFT code, r²SCAN single point with Bader charges (16 atoms, 252 k-points, spin-polarised): 4.8 min on 16 vCPUs (AMD EPYC)."]}}